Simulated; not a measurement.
{"formula": "Li2SrGeS4", "space_group": "I-42m", "property": "core-level shift in X-ray photoemission", "of": {"line": "Li 1s", "reference": "lithium, in space group 229"}, "method": {"name": "r²SCAN without spin–orbit coupling, with a core electron taken out of one atom in a supercell of 32 atoms, and the valence electrons relaxed (ΔSCF). Our own script subtracts the reference crystal's result", "program": "VASP 6.6.1, with our DFT code and pydefect 0.10.1 for a charged supercell's images", "known_error": "In our tests on 31 lines of mostly covalent crystals with a gap and no oxygen or halogen, it missed the measured shifts by 0.3 eV on average, usually too high, and by about 0.9 in diamond, AlN and ZnS, while in ionic oxides most shifts were about 1 eV too high."}, "notes": ["The hole leaves the supercell charged. The screening part includes a correction of +0.52 eV for its periodic images, with the electrons' permittivity of 4.5 to 4.6 that our DFT code gives in r²SCAN.", "Counted from the valence band's top, as the known error's measurements of such crystals are too, a shift tells as much of that top as of the atom's charge. Counted from the Fermi level, as most spectra are, the line would lie higher by up to that top's real distance from the conduction band. The top is r²SCAN's, whose error differs between kinds of state, so a small shift between two crystals with unlike tops may be the functional's.", "A positive shift is a higher binding energy than the reference's. The initial-state part is from the level's depth in the ground state, and the screening part is positive where the hole is screened less well than in the reference. Satellites, vibrations and surfaces are left out.", "The level's depth is from the crystal's own cell, and the screening part from two runs of the supercell with the same settings, with the hole and without. There the hole's atom is a species of its own, and the others may have softer PAW files.", "The reference was calculated at its measured structure.", "The remaining notes are on the crystal's structure and ground state.", "The gap in r²SCAN is typically 20 to 30% too narrow, by our tests."], "structure": {"cell": {"a": 6.56, "c": 7.822}, "sites": [["Li", "4d", 0, 0.5, 0.25], ["Sr", "2a", 0, 0, 0], ["Ge", "2b", 0, 0, 0.5], ["S", "8i", 0.1959, 0.1959, 0.3379]], "relaxed_in": "r²SCAN", "starting_structure": "a measured one from the Crystallography Open Database"}, "values": {"binding_energy_from_the_valence_band_top_eV": 54.3, "binding_energy_shift_eV": -0.4, "initial_state_part_eV": -2.27, "screening_part_eV": 1.87, "counted_from": "the valence band's top", "reference_counted_from": "the Fermi level"}, "ground_state": {"method": "r²SCAN", "program": "our DFT code", "energy_above_hull_meV_per_atom": 0, "magnetic_order": "none"}, "run_times": {"this_property": ["Our DFT code, r²SCAN DFPT permittivity and Born charges with their ground state (8 atoms, 5×5×5 k-mesh, 5×5×5 k-mesh for the density and further k-points of its own for the field's response): 7 s on 16 vCPUs (AMD EPYC).", "pydefect, image-charge correction: 1 s on 4 vCPUs (AMD EPYC).", "Its runs, timed or not, include those on its reference."]}}